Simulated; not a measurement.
{"formula": "CaSnI4", "space_group": "C2/m", "property": "relaxed structure and formation energy", "method": {"name": "r²SCAN+rVV10", "program": "our DFT code", "known_error": "On layered crystals in our tests, it missed measured formation enthalpies by 0.08 eV per atom and volumes by 1.9% on average. Its competing phases and elements may have used any of our builds. Put on one zero, their energies agreed within 0.13 meV per atom in nine of ten, but about one magnetic run in fifty ended in another state."}, "notes": ["A learned potential took the relaxation's first steps, and DFT finished it. No distortion of lower symmetry was looked for, except any that an order of spins or orbitals brings, so the crystal may be unstable against one.", "The values with spin–orbit coupling rest on a further run, with no atom moved. All the others leave it out. In our tests on six compounds, our DFT code and VASP differed by 0.01 eV per atom on average in the coupling's effect on the formation energy.", "The hull is built from a list of measured and predicted phases of these elements, in the same method. Most of those were relaxed by a learned potential and then loosely by DFT, which in a few left the potential's cell as it was.", "A label such as I1 counts that element's sites, in the structure's order.", "The formation energy is relative to fcc Ca, grey Sn and solid I₂.", "Our list of phases has no other structure of this formula, so none was compared.", "The gap of a halide in r²SCAN+rVV10 is typically 25 to 35% too narrow, by our tests.", "With spin–orbit coupling a gap in r²SCAN+rVV10 is usually too narrow, so it needn't be nearer the real one than the gap without."], "values": {"formation_energy_eV_per_atom": -1.186, "energy_above_hull_meV_per_atom": 0, "cohesive_energy_eV_per_atom": 3.1, "band_gap_eV": 2.42, "gap_is_direct": false, "least_direct_gap_eV": 2.54, "density_g_per_cm3": 4.55, "volume_Å3_per_atom": 40.55, "magnetic_order": "none", "formation_energy_with_spin_orbit_eV_per_atom": -1.166, "band_gap_with_spin_orbit_eV": 2.27, "least_direct_gap_with_spin_orbit_eV": 2.39, "dimensions_of_bonding": 2, "is_polar": false, "nearest_neighbours_Å": {"Ca–I": 3.13, "Sn–I": 3.18}, "neighbours": {"Ca": "6 I at 3.13 Å [CaI₆ octahedron]", "Sn": "6 I at 3.18 Å [SnI₆ octahedron]", "I1": "1 Ca at 3.13 Å and 2 Sn at 3.18 Å", "I2": "2 Ca at 3.13 Å and 1 Sn at 3.18 Å"}, "lowest_mixture_of_other_formulas": [{"formula": "CaSn2I6", "space_group": "C2/m", "share_of_atoms": 0.5, "formation_energy_eV_per_atom": -0.965, "structure_is_from": "Alexandria"}, {"formula": "Ca2SnI6", "space_group": "P-31m", "share_of_atoms": 0.5, "formation_energy_eV_per_atom": -1.408, "structure_is_from": "Alexandria"}], "energy_above_that_mixture_meV_per_atom": 0}, "structure": {"cell": {"a": 15.934, "b": 4.469, "c": 7.817, "beta": 119.06}, "sites": [["Ca", "2a", 0, 0, 0], ["Sn", "2d", 0, 0.5, 0.5], ["I", "4i", 0.1302, 0, 0.8022], ["I", "4i", 0.372, 0, 0.7097]], "relaxed_in": "r²SCAN+rVV10", "before_relaxation": {"source": "a calculated one, made by putting other elements into a structure from the Materials Project or the Crystallography Open Database and relaxing it with the learned potential PET-OMat", "space_group": "C2/m", "cell": {"a": 16.794, "b": 4.574, "c": 7.97, "beta": 118.17}, "sites": [["Ca", "2a", 0, 0, 0], ["Sn", "2d", 0, 0.5, 0.5], ["I", "4i", 0.1208, 0, 0.7932], ["I", "4i", 0.381, 0, 0.7193]]}}, "notes_on_the_results": {"notes": ["Through its 6 I, Ca shares edges with 2 Ca and 4 Sn. Through its 6 I, Sn shares edges with 4 Ca and 2 Sn.", "The strongest bonds, judged by their lengths, form layers, and the shortest contact between those is I–I at 4.20 Å.", "No moments survive from a start with parallel spins.", "The band gap is indirect, from the zone-boundary point k = (0, 0, 0.5) to the zone-boundary point k = (1, 0, 0). The least direct gap lies at the zone-boundary point k = (0, 0, 0.5). Here k is in the reciprocal axes of the conventional cell."]}, "run_times": {"relaxation_and_ground_state": ["Our DFT code, r²SCAN+rVV10 single point, 2 runs (6 atoms): 7 s (24 k-points) and 9 s (45 k-points, spin-polarised) on 4 vCPUs (AMD EPYC).", "Our DFT code, r²SCAN+rVV10 relaxation (6 atoms, 45 k-points, 6 steps): 13 s on 4 vCPUs (AMD EPYC).", "Our DFT code, r²SCAN+rVV10 relaxation (6 atoms, 200 k-points, 4 steps): 13 s on 16 vCPUs (AMD EPYC).", "Our DFT code, r²SCAN+rVV10 single point with band energies (6 atoms, 45 k-points, bands at 105 k-points): 8 s on 16 vCPUs (AMD EPYC).", "Our DFT code, r²SCAN+rVV10 single point with band energies (6 atoms, 45 k-points, bands at 33 k-points): 20 s on 4 vCPUs (Intel Xeon).", "Our DFT code, r²SCAN+rVV10+SOC single point with band energies, 2 runs (6 atoms, 24 k-points): 8 s (bands at 10 k-points) and 8 s (with a search for the band edges over many further k-points) on 16 vCPUs (AMD EPYC).", "Together these used 13 vCPU-minutes."]}}